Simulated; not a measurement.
{"material": "amorphous Si₀.₈Al₀.₂O₁.₉ on monolayer WS₂", "family": "amorphous insulators on monolayer channels", "design": {"channel": "WS2", "host": "Si", "guest": "Al", "share": 0.2, "nitrogen": 0}, "what": "one cell of amorphous Si₀.₈Al₀.₂O₁.₉", "formula": "Al8O76Si32", "method": "Quenched from the melt with the learned potential PET-MAD, which also gave the vibrations, and relaxed with its cell in r²SCAN (our DFT code). The gap with vibrations is from one snapshot, so its difference from the gap at rest is noisy. A gap is at Γ. It passes over one filled level for every 20 anions, and up to as many empty ones that are spread over fewer than ten atoms. The optical permittivity is from r²SCAN in VASP.", "check_against_measurements": {"summary": "This method failed its check, against 20 barriers for holes by photoemission on MoS₂ and WS₂ of one or more layers. A change of insulator was 1.31 eV off (root mean square), where 0.5 was allowed and predicting no change gives 1.28. The values were 1.0 eV off, and the worst, one each of TiO₂ and ZnO, 2.5 eV. Three changes of channel on silica were 0.95 eV off, against 0.57. Six conduction edges by internal photoemission were from 0.4 eV too low to 1.4 eV too high. These figures are from before hydrogen was tethered to the anions in the melt. The channel's gap, which the barrier for electrons subtracts, is unchecked, as are the density, the permittivity and the bonds.", "properties": {}}, "caveats": ["By our own rule, a cell is partly crystallised if its cations' strongest Bragg peak is over half a perfect crystal's. Glassy ones have 0.15 to 0.4 of it, and some lie between.", "The hybrid's gaps of these glasses can miss those of real films by about 2 eV either way. Silica's is 9.9 eV against a measured 8.9 (Afanas'ev and Stesmans, 2000)."], "quench_ps": 13.8, "partly_crystallised": false, "density_g_cm3": 2.505, "optical_permittivity_zz": 2.323, "gap_ev": {"r2scan": 5.561, "hse06": 6.7, "dielectric_dependent_pbe0": 9.377, "dielectric_dependent_pbe0_with_vibrations": 8.95}, "cations": {"Al": {"anions_around": 4.25, "median_bond_angstrom": 1.767}, "Si": {"anions_around": 4.0, "median_bond_angstrom": 1.616}}, "largest_force_left_ev_angstrom": 0.037, "structure_from_learned_potential": {"lattice_angstrom": [[11.584, 0.0, 0.0], [0.0, 11.584, 0.0], [0.0, 0.0, 11.584]], "sites_fractional": [["Al", 0.6967, 0.4249, 0.9549], ["O", 0.5029, 0.1904, 0.0177], ["O", 0.7879, 0.5854, 0.2463], ["O", 0.4422, 0.4398, 0.6329], ["O", 0.7835, 0.4904, 0.8156], ["O", 0.1552, 0.9279, 0.853], ["Si", 0.8668, 0.9883, 0.1577], ["Al", 0.4746, 0.3179, 0.105], ["O", 0.2502, 0.5585, 0.6446], ["Si", 0.6511, 0.0431, 0.3202], ["O", 0.1933, 0.5208, 0.9763], ["O", 0.9118, 0.2833, 0.3077], ["Si", 0.5946, 0.177, 0.9066], ["Si", 0.1686, 0.8146, 0.9339], ["O", 0.2551, 0.1598, 0.3589], ["O", 0.4634, 0.3787, 0.2573], ["O", 0.6615, 0.2952, 0.885], ["Si", 0.1018, 0.8726, 0.1937], ["O", 0.9537, 0.1178, 0.5858], ["O", 0.6416, 0.5472, 0.6365], ["Si", 0.4497, 0.524, 0.2814], ["Al", 0.9183, 0.4496, 0.741], ["O", 0.8564, 0.4773, 0.4304], ["O", 0.2877, 0.7888, 0.6451], ["Al", 0.5794, 0.6177, 0.5156], ["Si", 0.0821, 0.5681, 0.907], ["O", 0.977, 0.5449, 0.9966], ["O", 0.7563, 0.9992, 0.2396], ["O", 0.8763, 0.5817, 0.649], ["O", 0.1071, 0.2068, 0.2016], ["O", 0.6925, 0.9087, 0.6281], ["O", 0.9748, 0.3055, 0.9937], ["O", 0.9114, 0.1186, 0.1253], ["O", 0.118, 0.3458, 0.3766], ["Si", 0.4439, 0.1058, 0.6875], ["Si", 0.3597, 0.5093, 0.7181], ["O", 0.3185, 0.5726, 0.2597], ["O", 0.2422, 0.6765, 0.4468], ["O", 0.3154, 0.3495, 0.4724], ["Si", 0.0416, 0.313, 0.2651], ["Si", 0.3187, 0.4634, 0.9642], ["O", 0.921, 0.6814, 0.4362], ["Si", 0.215, 0.1193, 0.2299], ["O", 0.4991, 0.7372, 0.5764], ["O", 0.4215, 0.627, 0.7605], ["O", 0.0241, 0.4221, 0.1798], ["Si", 0.4328, 0.8346, 0.941], ["Al", 0.4258, 0.8933, 0.3688], ["O", 0.7278, 0.7197, 0.7584], ["O", 0.3233, 0.1309, 0.1464], ["Al", 0.3795, 0.0939, 0.0125], ["Si", 0.7979, 0.0084, 0.9191], ["Si", 0.2111, 0.264, 0.4416], ["Si", 0.4353, 0.7498, 0.6977], ["O", 0.2884, 0.1163, 0.8972], ["Si", 0.532, 0.6167, 0.0406], ["O", 0.5968, 0.1649, 0.2789], ["O", 0.7012, 0.3758, 0.3089], ["Si", 0.1629, 0.0684, 0.872], ["Si", 0.7423, 0.587, 0.7182], ["Si", 0.0875, 0.1065, 0.6227], ["O", 0.4158, 0.5577, 0.9956], ["Si", 0.7811, 0.8402, 0.7089], ["O", 0.1052, 0.1258, 0.7586], ["O", 0.6474, 0.5689, 0.9825], ["O", 0.9667, 0.9063, 0.2152], ["O", 0.4955, 0.5483, 0.4085], ["O", 0.899, 0.3136, 0.6897], ["O", 0.3033, 0.7792, 0.9421], ["O", 0.1419, 0.9781, 0.5897], ["O", 0.744, 0.1317, 0.6591], ["O", 0.539, 0.2979, 0.4837], ["O", 0.1176, 0.8474, 0.0584], ["O", 0.1558, 0.2067, 0.5548], ["O", 0.3732, 0.783, 0.2905], ["O", 0.608, 0.3856, 0.0892], ["Si", 0.82, 0.3513, 0.3874], ["O", 0.5091, 0.1361, 0.8043], ["O", 0.5187, 0.7526, 0.0154], ["Si", 0.8503, 0.2111, 0.6111], ["Si", 0.9414, 0.6911, 0.5734], ["O", 0.3432, 0.0069, 0.6927], ["O", 0.8085, 0.4271, 0.0722], ["O", 0.5345, 0.0579, 0.5934], ["O", 0.5497, 0.9491, 0.3235], ["O", 0.8922, 0.8066, 0.6312], ["O", 0.5431, 0.58, 0.1837], ["O", 0.7028, 0.6605, 0.4447], ["O", 0.8825, 0.1187, 0.9018], ["O", 0.1762, 0.984, 0.2362], ["O", 0.6709, 0.0629, 0.9311], ["O", 0.47, 0.8364, 0.8003], ["O", 0.3428, 0.3568, 0.0465], ["O", 0.0876, 0.1026, 0.985], ["Si", 0.2739, 0.9345, 0.5971], ["Si", 0.8122, 0.6049, 0.3817], ["O", 0.1501, 0.755, 0.2576], ["O", 0.7071, 0.0509, 0.4489], ["O", 0.3351, 0.9349, 0.4755], ["O", 0.8296, 0.9342, 0.0337], ["Si", 0.9655, 0.1657, 0.0041], ["O", 0.4359, 0.958, 0.9973], ["Si", 0.6714, 0.0388, 0.582], ["Si", 0.4258, 0.3258, 0.555], ["Si", 0.211, 0.6734, 0.5799], ["Al", 0.5713, 0.2971, 0.3406], ["O", 0.0483, 0.4962, 0.7934], ["O", 0.7964, 0.2689, 0.495], ["O", 0.8171, 0.921, 0.8139], ["O", 0.3293, 0.4309, 0.8271], ["Al", 0.7016, 0.4779, 0.1796], ["O", 0.0988, 0.705, 0.8804], ["O", 0.0771, 0.6915, 0.602], ["Si", 0.2674, 0.6965, 0.3096], ["Si", 0.9487, 0.4262, 0.0625], ["O", 0.3862, 0.2211, 0.6379]]}, "structure_after_r2scan": {"lattice_angstrom": [[11.813, 0.179, -0.015], [0.179, 11.313, 0.105], [-0.015, 0.105, 11.565]], "sites_fractional": [["Al", 0.6911, 0.4181, 0.9495], ["O", 0.5042, 0.1822, 0.0207], ["O", 0.7793, 0.5855, 0.2477], ["O", 0.4391, 0.4493, 0.6186], ["O", 0.7846, 0.4818, 0.8139], ["O", 0.1525, 0.9343, 0.8503], ["Si", 0.8702, 0.9784, 0.1662], ["Al", 0.4846, 0.3131, 0.1056], ["O", 0.2456, 0.5634, 0.6627], ["Si", 0.6599, 0.0223, 0.3359], ["O", 0.1894, 0.5029, 0.9669], ["O", 0.9181, 0.2812, 0.3178], ["Si", 0.5898, 0.1683, 0.9064], ["Si", 0.1729, 0.815, 0.9277], ["O", 0.2467, 0.1633, 0.3591], ["O", 0.4743, 0.3733, 0.2556], ["O", 0.6555, 0.2871, 0.8824], ["Si", 0.1107, 0.8701, 0.1918], ["O", 0.9533, 0.1159, 0.5822], ["O", 0.6409, 0.5592, 0.6388], ["Si", 0.4596, 0.5217, 0.2766], ["Al", 0.9185, 0.4456, 0.7405], ["O", 0.8467, 0.4763, 0.4339], ["O", 0.2857, 0.7938, 0.641], ["Al", 0.5837, 0.6202, 0.5099], ["Si", 0.0822, 0.565, 0.9006], ["O", 0.9769, 0.5518, 0.9894], ["O", 0.767, 0.9819, 0.2559], ["O", 0.8742, 0.5803, 0.6474], ["O", 0.1059, 0.2174, 0.1972], ["O", 0.686, 0.9074, 0.6504], ["O", 0.9625, 0.3087, 0.9991], ["O", 0.9118, 0.1128, 0.1348], ["O", 0.1175, 0.3619, 0.3698], ["Si", 0.4407, 0.11, 0.6878], ["Si", 0.366, 0.5134, 0.716], ["O", 0.329, 0.5695, 0.2617], ["O", 0.246, 0.6644, 0.4538], ["O", 0.3135, 0.355, 0.4635], ["Si", 0.0383, 0.3216, 0.265], ["Si", 0.3207, 0.463, 0.9645], ["O", 0.917, 0.6807, 0.4335], ["Si", 0.2121, 0.1236, 0.229], ["O", 0.4919, 0.7544, 0.5539], ["O", 0.432, 0.6327, 0.743], ["O", 0.0047, 0.4332, 0.1813], ["Si", 0.4302, 0.8392, 0.9254], ["Al", 0.4544, 0.8608, 0.4159], ["O", 0.7382, 0.7171, 0.7725], ["O", 0.3185, 0.1317, 0.146], ["Al", 0.3719, 0.1018, 0.0099], ["Si", 0.7976, 0.0042, 0.9249], ["Si", 0.2073, 0.274, 0.4375], ["Si", 0.4316, 0.7603, 0.6832], ["O", 0.2759, 0.1301, 0.8991], ["Si", 0.521, 0.6146, 0.0278], ["O", 0.6021, 0.1461, 0.288], ["O", 0.704, 0.3667, 0.3064], ["Si", 0.1563, 0.0773, 0.8712], ["Si", 0.7433, 0.5866, 0.7207], ["Si", 0.085, 0.1166, 0.6193], ["O", 0.395, 0.5714, 0.0066], ["Si", 0.7863, 0.8393, 0.7195], ["O", 0.0997, 0.1363, 0.7555], ["O", 0.6157, 0.5545, 0.949], ["O", 0.9751, 0.8923, 0.2123], ["O", 0.5117, 0.5467, 0.4007], ["O", 0.8988, 0.3097, 0.6874], ["O", 0.3063, 0.7801, 0.9209], ["O", 0.1446, 0.9882, 0.5834], ["O", 0.746, 0.1298, 0.6679], ["O", 0.5358, 0.2954, 0.4811], ["O", 0.1324, 0.8423, 0.0573], ["O", 0.1481, 0.2224, 0.5525], ["O", 0.3892, 0.7742, 0.3176], ["O", 0.6162, 0.3763, 0.0891], ["Si", 0.819, 0.3476, 0.3894], ["O", 0.499, 0.1363, 0.8082], ["O", 0.5169, 0.7545, 0.0012], ["Si", 0.8479, 0.2069, 0.6127], ["Si", 0.9383, 0.6914, 0.5706], ["O", 0.3393, 0.015, 0.6922], ["O", 0.8009, 0.4463, 0.0634], ["O", 0.5362, 0.0632, 0.5987], ["O", 0.5686, 0.9224, 0.3543], ["O", 0.8865, 0.8084, 0.6288], ["O", 0.547, 0.5758, 0.1716], ["O", 0.7027, 0.672, 0.4449], ["O", 0.8711, 0.1223, 0.9136], ["O", 0.1696, 0.989, 0.233], ["O", 0.667, 0.0489, 0.9236], ["O", 0.4704, 0.8443, 0.785], ["O", 0.3547, 0.3547, 0.0472], ["O", 0.0787, 0.1042, 0.9839], ["Si", 0.2748, 0.9458, 0.5927], ["Si", 0.8077, 0.6085, 0.3813], ["O", 0.168, 0.7559, 0.2614], ["O", 0.7155, 0.0428, 0.4633], ["O", 0.3454, 0.9426, 0.4782], ["O", 0.8265, 0.9301, 0.0428], ["Si", 0.9581, 0.1653, 0.0117], ["O", 0.4259, 0.9626, 0.9842], ["Si", 0.6713, 0.0385, 0.5937], ["Si", 0.4225, 0.3302, 0.5464], ["Si", 0.2062, 0.6743, 0.5838], ["Al", 0.5791, 0.2847, 0.3419], ["O", 0.0453, 0.4938, 0.7887], ["O", 0.7891, 0.2648, 0.4968], ["O", 0.8325, 0.918, 0.8211], ["O", 0.3522, 0.4345, 0.8299], ["Al", 0.6994, 0.4752, 0.1805], ["O", 0.1052, 0.7043, 0.8756], ["O", 0.0731, 0.6943, 0.5964], ["Si", 0.281, 0.6944, 0.3193], ["Si", 0.9386, 0.4364, 0.0594], ["O", 0.3832, 0.2297, 0.6366]]}, "run_times": ["r²SCAN and HSE06 on the channel in our DFT code, 2 runs (3 to 12 atoms): 22 to 28 s each on 16 vCPUs (AMD EPYC, Intel Xeon).", "melt, quench and vibrations of the glass with PET-MAD, 6 runs (116 atoms): 2,184 to 2,346 s each on 4 vCPUs (AMD EPYC).", "r²SCAN relaxation of the glass in our DFT code, 6 runs (116 atoms): 107 to 225 s each on 16 vCPUs (AMD EPYC, Intel Xeon).", "levels of the glass in our DFT code, once with HSE06 and twice with dielectric-dependent PBE0, 6 runs (116 atoms): 189 to 423 s each on 16 vCPUs (AMD EPYC).", "melt and quench of the film with PET-MAD, 16 runs (128 atoms): 1,757 to 4,243 s each on 4 vCPUs (AMD EPYC).", "relaxation of the sheet on the film with PET-MAD and D3, 16 runs (164 atoms): 246 to 964 s each on 4 vCPUs (AMD EPYC, Intel Xeon).", "r²SCAN+rVV10 relaxation of the stack in our DFT code, 16 runs (164 atoms): 51 to 255 s each on 16 vCPUs (AMD EPYC, Intel Xeon)."]}